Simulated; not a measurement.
{"material": "amorphous Ta₆₁Ti₂₆Al₁₃ oxide", "family": "optical oxide films and glasses", "design": {"base": "Ta", "second": "Al", "second_percent": 13, "third": "Ti", "third_percent": 26, "fourth": null, "fourth_percent": 0}, "nominal_atomic_percent": {"Al": 4.01, "O": 69.14, "Ta": 18.83, "Ti": 8.02}, "method": "One cell of this glass, which learned potentials quenched from the melt and DFT then relaxed. One cell's values scatter about the glass's. Springs kept the hot anions from pairing. So fast a quench leaves more disorder than a real glass has, and the composition may really crystallise or unmix. VASP then calculated the cells in r²SCAN+rVV10 at one k-point, without spin. A cell counts as relaxed if no force is over 0.15 eV/Å. A learned potential proposes how the ions follow a strain or a field, and directions in which it slides are pinned. That can leave one cell's modulus a fifth too high. The moduli are Voigt's averages, an upper bound. Neighbours are counted within 1.32 times the cation's usual distance to its three nearest anions, and their means are over the cations. The mean bond length averages each kind of bond's median. The formation energy is from the elements' crystals and molecules, whose runs had their own cutoff and k-meshes, with no correction. The electrons' responses are plain r²SCAN's. The spectrum is of independent electrons on a finer mesh, with the empty bands raised by HSE06's shift. Tauc's line is fitted where α is 30,000 to 200,000 per cm, and no gap is given where it ends well below the cells' lowest transitions. The index is at 633 nm, from ε∞ in a finite field, with that spectrum's dispersion.", "check_against_measurements": {"summary": "Against measurements on dense films and bulk glasses of oxides and oxynitrides, this method's mean error, and its root-mean-square error in a change, were: density 1% low and 5% (45 cases); Young's modulus 18% low and 21% (29 cases); index 1% high and 3% (34 cases); dielectric constant κ 3% low and 37% (76 cases); Tauc gap 13% low and 23% (31 cases, and 1 with no value). Over amorphous materials of all sorts, they were 1% high and 2% for 50 bond lengths, and 1% high and 13% for 53 coordination numbers. No formation energy or thermal conductivity was compared.", "properties": {"density": {"bar": "met", "least_change_taken_as_resolved": "12%"}, "Young's modulus": {"bar": "missed, with an error in a change of 21% (23% among films), against a bar of 11% and 64% for predicting no change", "least_change_taken_as_resolved": "26%"}, "refractive index": {"bar": "missed, with an error in a change of 4.1% among films, against a bar of 3.5% and 19% for predicting no change", "least_change_taken_as_resolved": "7%"}, "dielectric constant κ": {"bar": "missed, with an error in a change of 37% (45% among films), against a bar of 15% and 90% for predicting no change", "least_change_taken_as_resolved": "57%"}, "Tauc gap": {"bar": "missed, with an error in a change of 23%, against a bar of 9% and 39% for predicting no change", "least_change_taken_as_resolved": "26%"}, "mean bond length": {"bar": "missed, with an error in a change of 2.7% among films, against a bar of 2% and 22% for predicting no change", "least_change_taken_as_resolved": "4%"}, "mean coordination number": {"bar": "missed, with an error in a change of 13% (15% among films), against a bar of 10% and 69% for predicting no change", "least_change_taken_as_resolved": "17%"}}}, "atoms_in_the_cell": {"Al": 4, "O": 67, "Ta": 18, "Ti": 8}, "density_g_per_cm3": 6.146, "youngs_modulus_gpa": 101.776, "mean_coordination": 5.333, "mean_bond_length_angstrom": 1.934, "formation_energy_ev_per_atom": -3.089, "bulk_modulus_gpa": 67.52, "shear_modulus_gpa": 40.75, "failures": [], "structure_from_the_learned_potential": {"cubic_cell_side_angstrom": 10.931, "positions_angstrom": {"Al": [[6.435, 8.854, 4.045], [5.004, 10.228, 6.982], [5.449, 2.43, 7.684], [8.738, 4.217, 3.979]], "O": [[9.479, 7.846, 9.17], [7.798, 4.723, 2.307], [2.395, 2.564, 4.785], [8.039, 8.5, 3.169], [3.118, 4.945, 9.261], [2.567, 7.391, 7.051], [5.356, 5.855, 5.777], [2.754, 0.896, 10.28], [6.944, 5.121, 10.365], [3.748, 2.138, 8.36], [0.415, 5.681, 8.531], [1.118, 9.965, 0.095], [10.365, 4.546, 0.857], [6.056, 10.461, 3.036], [8.189, 1.581, 9.108], [0.407, 0.484, 4.222], [9.147, 5.95, 4.052], [9.533, 2.924, 2.993], [5.548, 8.522, 7.535], [10.066, 9.545, 2.075], [3.603, 9.837, 8.023], [7.683, 6.17, 7.611], [7.048, 1.009, 5.311], [8.8, 6.946, 0.781], [9.907, 7.062, 6.436], [1.546, 0.85, 6.9], [5.508, 9.755, 5.297], [9.69, 1.143, 6.499], [8.255, 3.06, 0.078], [9.81, 9.531, 5.031], [5.707, 3.315, 9.262], [5.485, 7.721, 3.094], [1.254, 5.673, 5.491], [4.669, 3.305, 6.349], [8.927, 9.982, 10.69], [7.321, 7.824, 5.431], [1.512, 9.407, 5.329], [9.1, 4.624, 9.044], [6.724, 9.06, 0.827], [5.021, 6.471, 8.73], [0.226, 7.701, 3.983], [10.302, 1.47, 0.884], [1.622, 3.504, 7.024], [5.988, 0.66, 7.671], [8.287, 10.202, 7.787], [1.919, 9.54, 2.449], [4.132, 3.664, 0.24], [1.017, 2.894, 9.961], [4.164, 9.585, 0.836], [5.637, 0.66, 10.283], [2.623, 7.207, 1.608], [4.351, 4.926, 3.344], [0.002, 9.57, 7.582], [7.246, 2.903, 7.35], [10.534, 0.504, 9.411], [1.659, 1.891, 1.699], [4.947, 2.404, 3.846], [7.169, 3.959, 4.736], [3.165, 7.278, 4.178], [1.047, 4.077, 3.202], [4.173, 0.714, 6.022], [3.552, 0.317, 3.594], [10.05, 3.784, 5.293], [2.793, 7.988, 9.988], [4.891, 6.19, 0.749], [4.429, 1.365, 1.4], [7.489, 0.693, 1.148]], "Ta": [[8.518, 8.725, 1.242], [0.127, 10.806, 6.129], [1.788, 7.515, 5.284], [8.461, 4.984, 0.691], [0.922, 3.918, 5.115], [3.692, 8.027, 8.398], [9.535, 6.343, 8.144], [9.181, 7.649, 4.728], [5.702, 10.702, 1.104], [4.278, 1.95, 10.35], [0.41, 9.693, 3.447], [1.528, 4.21, 8.776], [7.853, 1.048, 7.021], [5.377, 4.156, 4.813], [4.97, 5.146, 10.159], [0.918, 0.843, 10.708], [4.163, 6.619, 2.52], [0.041, 3.106, 1.909]], "Ti": [[2.534, 8.857, 0.765], [3.246, 1.827, 2.948], [9.642, 9.754, 8.85], [2.934, 1.912, 6.564], [5.378, 0.588, 4.455], [7.719, 3.434, 9.209], [6.302, 6.974, 6.835], [8.698, 1.071, 10.865]]}}, "structure_relaxed_by_dft": {"cubic_cell_side_angstrom": 10.92, "positions_angstrom": {"Al": [[6.434, 8.842, 4.051], [5.0, 10.227, 6.984], [5.443, 2.435, 7.673], [8.733, 4.208, 3.947]], "O": [[9.48, 7.844, 9.178], [7.791, 4.726, 2.295], [2.406, 2.553, 4.781], [8.032, 8.508, 3.168], [3.116, 4.941, 9.263], [2.555, 7.373, 7.039], [5.351, 5.851, 5.769], [2.759, 0.885, 10.254], [6.936, 5.114, 10.348], [3.742, 2.138, 8.346], [0.416, 5.675, 8.525], [1.093, 9.926, 0.09], [10.354, 4.559, 0.852], [6.046, 10.438, 3.042], [8.177, 1.573, 9.093], [0.408, 0.516, 4.231], [9.14, 5.939, 4.046], [9.531, 2.912, 2.963], [5.548, 8.524, 7.541], [10.048, 9.582, 2.073], [3.586, 9.825, 7.999], [7.676, 6.158, 7.62], [7.045, 1.005, 5.315], [8.805, 6.955, 0.777], [9.909, 7.065, 6.43], [1.545, 0.846, 6.9], [5.497, 9.741, 5.299], [9.693, 1.171, 6.511], [8.242, 3.052, 0.074], [9.797, 9.54, 5.039], [5.698, 3.295, 9.266], [5.496, 7.693, 3.111], [1.245, 5.664, 5.45], [4.666, 3.307, 6.337], [8.911, 9.992, 10.673], [7.319, 7.825, 5.444], [1.502, 9.412, 5.32], [9.101, 4.631, 9.074], [6.71, 9.039, 0.814], [5.024, 6.455, 8.693], [0.208, 7.719, 3.963], [10.29, 1.46, 0.878], [1.621, 3.501, 7.01], [5.984, 0.669, 7.677], [8.278, 10.181, 7.78], [1.921, 9.543, 2.446], [4.147, 3.666, 0.26], [1.006, 2.905, 9.983], [4.15, 9.559, 0.867], [5.629, 0.625, 10.272], [2.594, 7.188, 1.615], [4.328, 4.913, 3.334], [0.018, 9.548, 7.584], [7.238, 2.919, 7.349], [10.535, 0.511, 9.388], [1.664, 1.861, 1.683], [4.958, 2.391, 3.838], [7.17, 3.946, 4.72], [3.162, 7.285, 4.182], [1.051, 4.068, 3.182], [4.186, 0.72, 6.016], [3.542, 0.311, 3.581], [10.035, 3.769, 5.268], [2.798, 7.971, 9.979], [4.871, 6.2, 0.747], [4.442, 1.362, 1.394], [7.484, 0.674, 1.179]], "Ta": [[8.512, 8.738, 1.238], [0.113, 10.786, 6.13], [1.769, 7.512, 5.28], [8.465, 5.005, 0.68], [0.921, 3.899, 5.093], [3.693, 8.012, 8.38], [9.532, 6.348, 8.142], [9.173, 7.643, 4.716], [5.695, 10.678, 1.107], [4.285, 1.949, 10.344], [0.411, 9.713, 3.44], [1.526, 4.199, 8.773], [7.858, 1.046, 7.04], [5.375, 4.151, 4.796], [4.963, 5.143, 10.157], [0.93, 0.823, 10.7], [4.148, 6.624, 2.536], [0.051, 3.096, 1.878]], "Ti": [[2.52, 8.827, 0.762], [3.25, 1.822, 2.942], [9.643, 9.747, 8.849], [2.922, 1.908, 6.557], [5.394, 0.585, 4.463], [7.712, 3.447, 9.192], [6.291, 6.964, 6.841], [8.67, 1.1, 10.868]]}}, "run_times": ["melt and quench on the learned potential PET-MAD-S 1.6 (with VASP's single points, to correct its pressure), 6 runs (97 to 104 atoms): 5,320 to 9,472 s each on 4 vCPUs (AMD EPYC).", "r²SCAN+rVV10 relaxation in VASP, 6 runs (97 to 104 atoms): 304 to 1,358 s each on 16 vCPUs (AMD EPYC, Intel Xeon).", "r²SCAN response to a field in VASP, 4 runs (97 to 104 atoms): 630 to 1,826 s each on 16 vCPUs (AMD EPYC, Intel Xeon).", "r²SCAN+rVV10 force constants in VASP, 4 runs (97 to 104 atoms): 396 to 797 s each on 16 vCPUs (AMD EPYC, Intel Xeon).", "r²SCAN+rVV10 elastic constants in VASP, 6 runs (97 to 104 atoms): 665 to 1,776 s each on 16 vCPUs (AMD EPYC).", "HSE06 levels in VASP, 4 runs (97 to 104 atoms): 149 to 283 s each on 16 vCPUs (AMD EPYC, Intel Xeon).", "r²SCAN optical spectrum in VASP, 4 runs (97 to 104 atoms): 420 to 1,154 s each on 16 vCPUs (AMD EPYC)."]}